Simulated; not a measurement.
{"formula": "Ba8In6O17", "space_group": "C2/m", "property": "band gap under pressure", "method": {"name": "r²SCAN, from cells of slightly less and more volume with the shape and atoms relaxed, at 0 K", "program": "dft", "known_error": "In our tests of r²SCAN on nine mostly stiff crystals without moments, the gap's dE/d ln V was on average 1.0 eV from the measured one and its dE/dP 7 meV per GPa, though a soft crystal's error per GPa can be many times that."}, "notes": ["The remaining notes are on the crystal's structure and ground state.", "The gap of an oxide of Zn, Cd, In or tetravalent Sn in r²SCAN is often half the real one."], "structure": {"cell": {"a": 6.122, "b": 29.406, "c": 6.107, "beta": 90.07}, "sites": [["Ba", "8j", 0.2429, 0.2055, 0.7654], ["Ba", "8j", 0.2431, 0.4316, 0.2573], ["In", "4i", 0.2368, 0, 0.2361], ["In", "8j", 0.229, 0.3598, 0.726], ["O", "2a", 0, 0, 0], ["O", "2b", 0, 0.5, 0], ["O", "2c", 0, 0, 0.5], ["O", "4g", 0, 0.3629, 0], ["O", "4h", 0, 0.1339, 0.5], ["O", "4h", 0, 0.3415, 0.5], ["O", "8j", 0.1841, 0.2074, 0.1946], ["O", "8j", 0.189, 0.432, 0.6927]], "relaxed_in": "r²SCAN", "starting_structure": "a calculated one from the Materials Project"}, "values": {"gap_slope_with_pressure_meV_per_GPa": -40.8, "gap_slope_with_log_volume_eV": 3.38, "least_direct_gap_slope_with_log_volume_eV": 3.38, "hydrostatic_bulk_modulus_GPa": 82.8}, "ground_state": {"method": "r²SCAN", "program": "dft", "energy_above_hull_meV_per_atom": 80, "band_gap_eV": 0.94, "magnetic_order": "none"}, "notes_on_the_results": {"notes": ["With 2% less and more volume (steps of 0.02 in ln V), and the shape and atoms relaxed, the pressure changes by +1.72 and −1.60 GPa, which is a bulk modulus of 82.8 GPa. Each 1% of volume changes a by 0.40%, b by 0.14% and c by 0.46%, and the angles too.", "The r²SCAN gap changes by −72 meV when squeezed and by +63 meV when stretched, so dE/d ln V is 3.38 eV and dE/dP is −40.8 meV per GPa.", "The gap stays direct, so the least direct gap has nearly the same slope.", "The remaining notes are on the crystal's structure and ground state.", "The crystal's relaxation began in space group P-1 with 31 atoms in the primitive cell, and ended within 0.03 Å of the higher symmetry of space group C2/m."]}, "run_times": {"this_property": ["r²SCAN relaxation in a fixed cell, 9 runs (31 atoms, 72 k-points): from 30 s (1 step) to 90 s (6 steps) on 16 vCPUs, summing to 9.3 min.", "r²SCAN single point with band energies, 3 runs (31 atoms): from 24 s (50 k-points, bands at 40 k-points) to 29 s (50 k-points, bands at 60 k-points) on 16 vCPUs (AMD EPYC), summing to 80 s.", "Together these used 2.8 vCPU-hours."]}}